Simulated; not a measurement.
{"formula": "La3Ag2In", "space_group": "P-3m1", "property": "magnetic moments under pressure", "method": {"name": "r²SCAN, from cells of slightly less and more volume with the shape and atoms relaxed, at 0 K", "program": "dft", "known_error": "In our tests of r²SCAN on three strongly magnetic metals, the net moment's fall with pressure was within 12% of the measured one in two of them, but three times too small in YFe₂, and in 29 crystals whose d ln m/d ln V was 1 or more, another meta-GGA found no magnetic order in half, and typically differed by a factor of two in the rest."}, "caution": "The crystal's structure or ground state is in some doubt; see the notes after the results.", "values": {"log_moment_slope_with_log_volume": -4.41, "hydrostatic_bulk_modulus_GPa": 51.1}, "structure": {"cell": {"a": 5.474, "c": 13.419}, "sites": [["La", "2c", 0, 0, 0.2422], ["La", "2d", "1/3", "2/3", 0.0741], ["La", "2d", "1/3", "2/3", 0.5808], ["Ag", "1a", 0, 0, 0], ["Ag", "1b", 0, 0, 0.5], ["Ag", "2d", "1/3", "2/3", 0.8274], ["In", "2d", "1/3", "2/3", 0.3279]], "relaxed_in": "r²SCAN", "starting_structure": "a calculated one from the Alexandria database"}, "ground_state": {"method": "r²SCAN", "program": "dft", "energy_above_hull_meV_per_atom": 16, "magnetic_order": "ferromagnetic", "kind_of_order_is_decided_in_this_method": false}, "notes_on_the_results": {"notes": ["With 2% less and more volume (steps of 0.02 in ln V), and the shape and atoms relaxed, in the same magnetic order, the pressure changes by +1.06 and −0.98 GPa, which is a bulk modulus of 51.1 GPa. Each 1% of volume changes a by 0.33% and c by 0.34%.", "The integral of the spin density's size, which is 0.08 μB per atom, changes by +8.79% when squeezed and by −8.85% when stretched, so d ln m/d ln V is −4.41. The net moment changes by +0.038 and −0.039 μB per formula unit.", "The remaining notes are on the crystal's structure and ground state.", "The magnetic order is undecided, since the lowest states are too close to rank with confidence. DFT often gives a metal weak moments that the real one lacks, so this one's may not be real."]}, "run_times": {"this_property": ["r²SCAN relaxation in a fixed cell, 5 runs (12 atoms, 243 k-points, spin-polarised): from 21 s (1 step) to 72 s (4 steps) on 16 vCPUs, summing to 4.2 min."]}}